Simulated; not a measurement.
{"formula": "Mg5Ni9P7", "space_group": "P-6", "property": "orbital make-up of the electronic states", "method": {"name": "r²SCAN, with Löwdin's projections of the states", "program": "our DFT code", "known_error": "In our tests on 61 crystals, our DFT code and VASP agreed within 0.05 eV on a centre and 1 point on a share nine times in ten, but another choice of orbitals often changes a share by 10 to 60% of itself, and typically moves a centre by 0.1 eV, or by 0.3 for an early metal's d and 0.7 for a metal's p."}, "notes": ["Our DFT code projects the states on free atoms' orbitals, made orthogonal by Löwdin's method, and our own script averages over energy, so counts and shares are approximate.", "A shell's centre is the mean energy of the middle 80% of its filled states, over all its element's atoms, and its marks are the means around their 10% and 90% points. Its count includes its share of the bonds, so a formally empty shell has one too.", "Energies are from the Fermi level, and states are counted down to −12 eV, or −17 for P 3p. A shell may have gaps between its marks, so its centre is a mean and needn't be a level. Weight in a distant band can pull a mark far out, and the centre too.", "Densities of states are of both spins, and are converged to about 5%, except beside narrow peaks and in dips. Those at the Fermi level are averaged over about 0.1 eV, so beside a steep edge they take in its tail.", "The rest of the states lies in shells that aren't named, such as most elements' outer s, or in no orbital, as between the atoms. Most metals' empty p shells aren't projected on, so their neighbours' counts and shares take in part of that weight."], "values": {"filled_shells": {"Ni 3d": {"electrons_per_atom": 8.9, "centre_eV": -2.45, "lower_mark_eV": -4.6, "upper_mark_eV": -1.0}, "P 3p": {"electrons_per_atom": 4.3, "centre_eV": -4.88, "lower_mark_eV": -7.1, "upper_mark_eV": -1.2}}, "states_at_the_fermi_level_per_eV_per_atom": 0.48, "mean_states_per_eV_per_atom_in_ranges_from_the_fermi_level": {"−1.5 to 0 eV": 0.63, "−0.3 to 0 eV": 0.5, "0 to 0.3 eV": 0.44, "0 to 1.5 eV": 0.33}, "shares_at_the_fermi_level_percent": {"Ni 3d": 60, "P 3p": 30, "the rest": 9}, "states_at_the_fermi_level_per_eV_per_atom_of_its_element": {"Ni 3d": 0.68, "P 3p": 0.44}}, "structure": {"cell": {"a": 9.229, "c": 3.637}, "sites": [["Mg", "1a", 0, 0, 0], ["Mg", "1d", "1/3", "2/3", 0.5], ["Mg", "3j", 0.4394, 0.2126, 0], ["Ni", "3j", 0.1152, 0.727, 0], ["Ni", "3k", 0.027, 0.261, 0.5], ["Ni", "3k", 0.5022, 0.461, 0.5], ["P", "1f", "2/3", "1/3", 0.5], ["P", "3j", 0.0903, 0.4711, 0], ["P", "3k", 0.2403, 0.2204, 0.5]], "relaxed_in": "r²SCAN", "starting_structure": "a calculated one from the Materials Project"}, "ground_state": {"method": "r²SCAN", "program": "our DFT code", "energy_above_hull_meV_per_atom": 3, "magnetic_order": "none"}, "notes_on_the_results": {"notes": ["Within 1.5 eV of the Fermi level the density of states, per eV and atom and averaged over about 0.1 eV, is highest (1.01) at the lower end of that range. Within 1.5 eV of the Fermi level it is lowest (0.14) at the upper end of that range."]}, "run_times": {"this_property": ["Our DFT code, r²SCAN single point with density of states (21 atoms, 250 k-points, 1,458-point k-mesh for the density of states): 98 s on 16 vCPUs (AMD EPYC)."]}}